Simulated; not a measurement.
{"formula": "InSn2", "space_group": "C2/m", "property": "optical response and colour of a metal", "method": {"name": "r²SCAN", "program": "dft", "known_error": "In our tests on 21 metals, its reflectance near 633 nm missed the measured one by 4 percentage points in the median, but by 19 to 28 in copper, TiN and AuAl₂, and in an earlier test by 38 in VN."}, "notes": ["The spectrum is that of independent particles, without local fields or spin–orbit coupling. The free electrons' damping isn't calculated, but taken as 0.1 eV. The transitions between bands are smeared by 0.1 eV, and their lifetimes, which would smooth peaks and dips, are left out.", "A reflectance is a flat surface's at normal incidence, and the colour is that of its mirror reflection in daylight. They and ε are means over polarisations. The film is free-standing and has that mean ε, and the sunlight is AM1.5G. The sphere is far smaller than the wavelength, and a value for a range is a mean over photon energy.", "The lowest plasmon is taken as the first energy at which ε₁ rises through zero with an ε₂ under 2, or under 5 if that zero is sharp. The strongest peak of energy loss can lie far higher. Over 8 eV ε₁ often grazes zero, so the plasmon can be many eV wide, and another zero could have counted. Its energy hasn't been tested against measurement.", "The remaining notes are on the crystal's structure and ground state.", "r²SCAN puts grey tin, the reference for Sn, about 0.1 eV per atom too far below white tin, the metal (against the real difference in Mehl et al., arXiv:2010.07168). So a metal's formation energy can be about 0.1 eV too high for each Sn atom, as our fit to measured intermetallics also finds, with a wide scatter. That changes its energy above the hull only where elemental Sn is a competing phase."], "structure": {"cell": {"a": 5.582, "b": 3.497, "c": 8.403, "beta": 99.79}, "sites": [["In", "2a", 0, 0, 0], ["Sn", "4i", 0.2979, 0, 0.6672]], "relaxed_in": "r²SCAN", "starting_structure": "a calculated one from the Alexandria database"}, "values": {"unscreened_plasma_energy_of_free_electrons_eV": 9.83, "least_unscreened_plasma_energy_over_polarisations_eV": 9.12, "polarisation_of_plasmon_and_onset": "in the direction in which the crystal conducts best", "lowest_plasmon_eV": 12.45, "interband_onset_eV": null, "reflectance_percent": {"450 nm": 88, "550 nm": 87, "633 nm": 86, "650 nm": 86}, "permittivity_at_633_nm": {"ε1": -43, "ε2": 25}, "interband_ε2": {"0.5 eV": 116, "0.75 eV": 69, "1 eV": 51, "1.25 eV": 45, "1.5 eV": 39, "2 eV": 23, "3 eV": 6.7, "5 eV": 1.2}, "plasmonic_quality_−ε1/ε2_at_633_nm": 1.7, "colour_CIELAB": {"L*": 95, "a*": 0, "b*": -1, "C*": 1}, "sunlight_absorbed_by_an_opaque_piece_percent": 12, "daylight_through_a_10_nm_film_percent": 11, "width_of_hyperbolic_range_eV": 0.0, "absorption_of_a_small_sphere_in_water_um2_per_um3": {"400 to 700 nm": 3.9, "700 to 1350 nm": 1.3}, "mean_interband_ε2_from_800_to_2500_nm": 59}, "ground_state": {"method": "r²SCAN", "program": "dft", "energy_above_hull_meV_per_atom": 158, "magnetic_order": "none"}, "notes_on_the_results": {"notes": ["The free electrons' plasma energy is 9.83 eV (10.5 along b, 9.8 at 19° from a and 9.1 at 29° from c). The plasmon is given for light polarised in the direction in which the crystal conducts best. With the transitions between bands, the lowest plasmon lies at 12.45 eV, where that polarisation's ε₁ rises through zero and ε₂, with the free electrons' part, is 0.13.", "For light polarised in the direction in which the crystal conducts best, the ε₂ of the transitions between bands is already over 1 at 0.3 eV, the lowest energy that is looked at, so no onset is given. A clear window, in which it stays under 1 just above the plasmon, is looked for only where the plasmon lies under 5 eV.", "At 633 nm, depending on the polarisation, the reflectance runs from 83 to 88%, a contrast of 5 points.", "The absorption of a small sphere of it in water has no strong, clear peak between 0.5 and 5 eV, but rises to 53 μm² per μm³ by 5 eV. The sphere's plasmon needs ε₁ near −3.5 and a small ε₂."]}, "run_times": {"this_property": ["r²SCAN single point with independent-particle optics (3 atoms, 784 k-points, 46 bands, k·p interpolation between the k-points): 1.8 min on 4 vCPUs (AMD EPYC)."]}}